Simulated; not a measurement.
{"formula": "InGaSe3", "space_group": "P6_1", "property": "band gap", "method": {"name": "HSE06, without phonons or spin–orbit coupling, but for the values that name the coupling", "program": "dft", "known_error": "In our tests on 150 semiconductors to which it gave 1 to 4 eV, HSE06 missed the measured gap by 0.3 eV on average, and was up to about 1 eV too narrow in ionic ones."}, "notes": ["In our tests on 16 gaps under 4 eV, HSE06 with the coupling was 0.2 eV narrower than measured on average, and it can be 1 eV narrower in an ionic crystal."], "values": {"band_gap_eV": 2.33, "gap_type": "direct", "valence_top_at": "Γ", "conduction_bottom_at": "Γ", "least_direct_gap_eV": 2.33, "band_gap_with_spin_orbit_eV": 2.25}, "structure": {"cell": {"a": 6.997, "c": 18.781}, "sites": [["In", "6a", 0.0072, 0.3345, 0], ["Ga", "6a", 0.0134, 0.3285, 0.6382], ["Se", "6a", 0.0194, 0.7208, 0.0091], ["Se", "6a", 0.0241, 0.6469, 0.3498], ["Se", "6a", 0.0527, 0.3694, 0.1515]], "relaxed_in": "r²SCAN+rVV10", "starting_structure": "a calculated one from the Materials Project"}, "ground_state": {"method": "r²SCAN+rVV10", "program": "dft", "energy_above_hull_meV_per_atom": 0, "band_gap_eV": 1.87, "magnetic_order": "none"}, "notes_on_the_results": {"notes": ["The gap with spin–orbit coupling is HSE06's, less the 0.08 eV that the coupling takes from the gap in r²SCAN on this structure."]}, "run_times": {"this_property": ["HSE06 single point with band energies (30 atoms, 18 k-points, bands at 2 k-points): 1.7 min on 32 vCPUs (AMD EPYC).", "r²SCAN single point, 2 runs (30 atoms): 64 s (54 k-points) and 2.7 min (32 k-points) on 4 vCPUs.", "r²SCAN single point with band energies, 2 runs (30 atoms, 32 k-points): 20 s (bands at 4 k-points) and 55 s (bands at 30 k-points) on 16 vCPUs (AMD EPYC).", "r²SCAN+SOC single point with band energies (30 atoms, 32 k-points, with a search for the band edges over many further k-points): 3.0 min on 16 vCPUs (AMD EPYC).", "Together these used 2.3 vCPU-hours.", "Of these, the runs added for a study of the band edges with spin–orbit coupling (methods run: r²SCAN, r²SCAN+SOC) used 84 vCPU-minutes.", "A calculation may also rest on runs that weren't added for it."]}}